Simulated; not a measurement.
{"formula": "FrFe2Cl6", "space_group": "C2", "property": "orbital make-up of the electronic states", "method": {"name": "r²SCAN+U+rVV10 (U = 2.5 eV on Fe), with Löwdin's projections of the states", "program": "our DFT code", "known_error": "In our tests on eleven compounds of Cr to Ni, VASP's U, which acts on other orbitals than our DFT code's, gave the d states 1 to 9 points more of the valence edge, in one made the lowest empty state another band's, and moved the d states' centre up by up to 0.4 eV and the anion's p down by up to 0.6 in the five where those were compared, while another choice of orbitals often changes a share by 10 to 60% of itself."}, "notes": ["Our DFT code projects the states on free atoms' orbitals, made orthogonal by Löwdin's method, and our own script averages over energy, so counts and shares are approximate.", "A shell's centre is the mean energy of the middle 80% of its filled states, over all its element's atoms, and its marks are the means around their 10% and 90% points. Its count includes its share of the bonds, so a formally empty shell has one too.", "Energies are from the valence-band top, and states are counted down to −12 eV, or −17 for Cl 3p. A shell may have gaps between its marks, so its centre is a mean and needn't be a level. Weight in a distant band can pull a mark far out, and the centre too.", "The U lowers the filled states of the shell that it acts on and raises the empty ones, so these figures depend on its size.", "The shares of the highest filled and the lowest empty state are means over any states that are degenerate with them. Those within 0.3 eV can differ, since a flatter band nearby can outweigh that state.", "The rest of the states lies in shells that aren't named, such as most elements' outer s, or in no orbital, as between the atoms. Most metals' empty p shells aren't projected on, so their neighbours' counts and shares take in part of that weight.", "The values leave out spin–orbit coupling.", "The remaining notes are on the crystal's structure and ground state.", "Nearly all the compounds of Fr from which the hull is built are copies of like elements' compounds, so a missing competing phase is likelier than usual.", "In our tests on five chlorides and bromides, the gap in r²SCAN with a U was up to 1.5 eV too narrow.", "r²SCAN+U+rVV10 can choose the wrong magnetic order, or give one to a crystal that really has none.", "With a U, an order of the d orbitals can distort a crystal far more than it really does."], "caution": "The crystal's structure or ground state is in some doubt; see the notes after the results.", "structure": {"cell": {"a": 13.019, "b": 14.987, "c": 6.152, "beta": 99.89}, "sites": [["Fr", "2a", 0, 0, 0], ["Fr", "2b", 0, 0.286, 0.5], ["Fe", "4c", 0.1853, 0.5736, 0.3915], ["Fe", "4c", 0.1944, 0.7238, 0.8787], ["Cl", "4c", 0.112, 0.8392, 0.7094], ["Cl", "4c", 0.1211, 0.4554, 0.2157], ["Cl", "4c", 0.1266, 0.6999, 0.2178], ["Cl", "4c", 0.1315, 0.2146, 0.0413], ["Cl", "4c", 0.1313, 0.5807, 0.719], ["Cl", "4c", 0.1431, 0.0729, 0.549]], "relaxed_in": "r²SCAN+U+rVV10 (U = 2.5 eV on Fe)", "starting_structure": "a guess, made by putting other elements into another crystal's structure, with its cell estimated from like compounds, by learned potentials and a fit to DFT's volumes"}, "values": {"filled_shells": {"Fe 3d": {"electrons_per_atom": 6.0, "centre_eV": -4.88, "lower_mark_eV": -7.3, "upper_mark_eV": -1.1}, "Cl 3p": {"electrons_per_atom": 5.6, "centre_eV": -2.62, "lower_mark_eV": -4.6, "upper_mark_eV": -1.3}}, "shares_within_0.3_eV_of_the_valence_band_top_percent": {"Fe 3d": 81, "Cl 3p": 17, "the rest": 2}, "shares_within_0.3_eV_of_the_conduction_band_bottom_percent": {"Fe 3d": 79, "Cl 3p": 18, "the rest": 3}, "shares_of_the_highest_filled_state_percent": {"Fe 3d": 80, "Cl 3p": 18, "the rest": 2}, "shares_of_the_lowest_empty_state_percent": {"Fe 3d": 86, "Cl 3p": 11, "the rest": 3}}, "ground_state": {"method": "r²SCAN+U+rVV10", "program": "our DFT code", "energy_above_hull_meV_per_atom": 104, "magnetic_order": "antiferromagnetic"}, "notes_on_the_results": {"notes": ["The remaining notes are on the crystal's structure and ground state.", "The crystal's relaxation began in space group C2/c with 18 atoms in the primitive cell, and didn't keep that symmetry.", "The electrons with a U may settle in several states, and this is the lowest that a search found in this cell."]}, "run_times": {"this_property": ["Our DFT code, r²SCAN+U+rVV10 single point with density of states (18 atoms, 36 k-points, 324-point k-mesh for the density of states, spin-polarised): 9.7 min on 16 vCPUs (Intel Xeon)."]}}